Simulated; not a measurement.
{"formula": "CaYZn2", "space_group": "Fm-3m", "property": "optical response and colour of a metal", "method": {"name": "r²SCAN", "program": "dft", "known_error": "In our tests on 21 metals, its reflectance near 633 nm missed the measured one by 4 percentage points in the median, but by 19 to 28 in copper, TiN and AuAl₂, and in an earlier test by 38 in VN."}, "notes": ["The spectrum is that of independent particles, without local fields or spin–orbit coupling. The free electrons' damping isn't calculated, but taken as 0.1 eV. The transitions between bands are smeared by 0.1 eV, and their lifetimes, which would smooth peaks and dips, are left out.", "A reflectance is a flat surface's at normal incidence, and the colour is that of its mirror reflection in daylight. They and ε are means over polarisations. The film is free-standing and has that mean ε, and the sunlight is AM1.5G. The sphere is far smaller than the wavelength, and a value for a range is a mean over photon energy. The dip is the lowest clear local minimum from 390 to 750 nm, and its place is only rough.", "The lowest plasmon is taken as the first energy at which ε₁ rises through zero with an ε₂ under 2, or under 5 if that zero is sharp. The strongest peak of energy loss can lie far higher. Over 8 eV ε₁ often grazes zero, so the plasmon can be many eV wide, and another zero could have counted. Its energy hasn't been tested against measurement."], "values": {"unscreened_plasma_energy_of_free_electrons_eV": 4.97, "lowest_plasmon_eV": 12.32, "interband_onset_eV": null, "reflectance_percent": {"450 nm": 52, "550 nm": 48, "633 nm": 44, "650 nm": 44}, "permittivity_at_633_nm": {"ε1": 1.0, "ε2": 12}, "dip_in_reflectance": {"wavelength_nm": 630, "reflectance_percent": 44}, "interband_ε2": {"0.5 eV": 48, "0.75 eV": 29, "1 eV": 15, "1.25 eV": 9.5, "1.5 eV": 13, "2 eV": 12, "3 eV": 12, "5 eV": 5.6}, "colour_CIELAB": {"L*": 74, "a*": 0, "b*": -5, "C*": 5}, "sunlight_absorbed_by_an_opaque_piece_percent": 41, "daylight_through_a_10_nm_film_percent": 32, "absorption_of_a_small_sphere_in_water_um2_per_um3": {"400 to 700 nm": 19, "700 to 1350 nm": 9.3}, "mean_interband_ε2_from_800_to_2500_nm": 20}, "structure": {"cell": {"a": 7.181}, "sites": [["Ca", "4a", 0, 0, 0], ["Y", "4b", 0.5, 0.5, 0.5], ["Zn", "8c", 0.25, 0.25, 0.25]], "relaxed_in": "r²SCAN", "starting_structure": "a calculated one from the Materials Project"}, "ground_state": {"method": "r²SCAN", "program": "dft", "energy_above_hull_meV_per_atom": 29, "magnetic_order": "none"}, "notes_on_the_results": {"notes": ["The mean ε₁ first rises through zero at 1.88 eV, but with an ε₂ of 11 that is too damped to count as a plasmon. The lowest zero that is sharp, or has little loss, is the plasmon at 12.32 eV.", "Up to 8 eV, the mean ε₂ of the transitions between bands has local peaks of 14 at 2.6 eV, 7.7 at 4.1 eV and 4.1 at 6.4 eV. It is already over 1 at 0.3 eV, the lowest energy that is looked at, so no onset is given. A clear window, in which it stays under 1 just above the plasmon, is looked for only where the plasmon lies under 5 eV.", "Between 0.5 and 5 eV, a small sphere of it in water absorbs with its most prominent peak at 3.72 eV, where its cross-section for each volume is 72 μm² per μm³ and ε is −2.7 + 5.4i. By 5 eV that cross-section has risen further, to 92. The sphere's plasmon needs ε₁ near −3.5 and a small ε₂."]}, "run_times": {"this_property": ["r²SCAN single point with independent-particle optics (4 atoms, 9×9×9 k-mesh, 60 bands, k·p interpolation between the k-points): 21 s on 4 vCPUs (AMD EPYC)."]}}